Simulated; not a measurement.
{"formula": "MgCo2Al3", "space_group": "P4/mmm", "property": "optical response and colour of a metal", "method": {"name": "r²SCAN", "program": "dft", "known_error": "In our tests on 21 metals, its reflectance near 633 nm missed the measured one by 4 percentage points in the median, but by 19 to 28 in copper, TiN and AuAl₂, and in an earlier test by 38 in VN."}, "notes": ["The spectrum is that of independent particles, without local fields or spin–orbit coupling. The free electrons' damping isn't calculated, but taken as 0.1 eV. The transitions between bands are smeared by 0.1 eV, and their lifetimes, which would smooth peaks and dips, are left out.", "A reflectance is a flat surface's at normal incidence, and the colour is that of its mirror reflection in daylight. They and ε are means over polarisations. The film is free-standing and has that mean ε, and the sunlight is AM1.5G. The sphere is far smaller than the wavelength, and a value for a range is a mean over photon energy.", "These are the figures of the magnetic order that is given, and can change much with that order. The plasma energy and colour can be far off if the moments are false.", "The lowest plasmon is taken as the first energy at which ε₁ rises through zero with an ε₂ under 2, or under 5 if that zero is sharp. The strongest peak of energy loss can lie far higher. Over 8 eV ε₁ often grazes zero, so the plasmon can be many eV wide, and another zero could have counted. Its energy hasn't been tested against measurement.", "The remaining notes are on the crystal's structure and ground state.", "r²SCAN puts the magnetic metals Cr, Fe and Co too low in energy beside many of their compounds, so one that has been made can seem unstable, most of all where that element is among its competing phases.", "r²SCAN can give a metal moments that are too large, or that the real one lacks, and can choose the wrong order."], "values": {"unscreened_plasma_energy_of_free_electrons_eV": 4.99, "least_unscreened_plasma_energy_over_polarisations_eV": 4.84, "polarisation_of_plasmon_and_onset": "none, as they are those of the mean ε", "lowest_plasmon_eV": 17.11, "interband_onset_eV": null, "reflectance_percent": {"450 nm": 52, "550 nm": 54, "633 nm": 58, "650 nm": 57}, "permittivity_at_633_nm": {"ε1": -3.4, "ε2": 23}, "interband_ε2": {"0.5 eV": 47, "0.75 eV": 26, "1 eV": 20, "1.25 eV": 25, "1.5 eV": 24, "2 eV": 22, "3 eV": 13, "5 eV": 8.1}, "plasmonic_quality_−ε1/ε2_at_633_nm": 0.15, "colour_CIELAB": {"L*": 79, "a*": 3, "b*": 3, "C*": 5}, "sunlight_absorbed_by_an_opaque_piece_percent": 41, "daylight_through_a_10_nm_film_percent": 24, "width_of_hyperbolic_range_eV": 0.0, "absorption_of_a_small_sphere_in_water_um2_per_um3": {"400 to 700 nm": 15, "700 to 1350 nm": 5.8}, "mean_interband_ε2_from_800_to_2500_nm": 27}, "structure": {"cell": {"a": 2.892, "c": 9.863}, "sites": [["Mg", "1a", 0, 0, 0], ["Co", "2g", 0, 0, 0.3539], ["Al", "1d", 0.5, 0.5, 0.5], ["Al", "2h", 0.5, 0.5, 0.2215]], "relaxed_in": "r²SCAN", "starting_structure": "a calculated one from the Alexandria database"}, "ground_state": {"method": "r²SCAN", "program": "dft", "energy_above_hull_meV_per_atom": 77, "magnetic_order": "ferromagnetic"}, "notes_on_the_results": {"notes": ["The free electrons' plasma energy is 4.99 eV (5.1 across c and 4.8 along c). The mean ε₁ first rises through zero at 1.20 eV, but with an ε₂ of 26 that is too damped to count as a plasmon. The lowest zero that is sharp, or has little loss, is the plasmon at 17.11 eV.", "The mean ε₂ of the transitions between bands is already over 1 at 0.3 eV, the lowest energy that is looked at, so no onset is given. A clear window, in which it stays under 1 just above the plasmon, is looked for only where the plasmon lies under 5 eV.", "At 633 nm, by axis, ε is −1.1 + 19i across c and −7.9 + 30i along c. Depending on the polarisation, it reflects 54% across c and 65% along c, a contrast of 11 points.", "The absorption of a small sphere of it in water has no strong, clear peak between 0.5 and 5 eV, but rises to 66 μm² per μm³ by 5 eV. The sphere's plasmon needs ε₁ near −3.5 and a small ε₂.", "From 2.54 eV to 3.45 eV, ε₁ is negative for one polarisation and positive for another, and that is the widest of several such stretches. But to count as hyperbolic it has to be larger in size than ε₂ in both, and no such range is 0.05 eV wide. Within that stretch it comes nearest at 2.76 eV, where ε is 2.0 + 13i across c and −11 + 19i along c."]}, "run_times": {"this_property": ["r²SCAN single point with independent-particle optics (6 atoms, 1,152 k-points, 66 bands, k·p interpolation between the k-points, spin-polarised): 86 s on 4 vCPUs (AMD EPYC)."]}}